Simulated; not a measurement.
{"formula": "AuI", "space_group": "P4_2/ncm", "property": "Seebeck coefficient against doping and temperature", "of": {"carriers": "electrons"}, "method": {"name": "Boltzmann equation at a constant relaxation time, on r²SCAN's bands with spin–orbit coupling and without rVV10", "program": "The DFT code and BoltzTraP2 26.3.1", "known_error": "In our only tests with gaps over 1 eV in r²SCAN, on three oxides and TiCoSb, whose gaps reach 2.2 eV, it fell short of all 14 measured coefficients, typically by a third. Our checks add no k-points between the lines that a note describes, so a value can occasionally be off by several times what they show, above all where many bands cross near an edge, as in a supercell."}, "notes": ["Each mass is that of one parabolic band with as many electrons and the same conductivity or Seebeck coefficient.", "The values without an axis are for grains of all orientations side by side.", "While one sign of carrier conducts, the coefficient depends on how the relaxation time changes with energy, and not on its length. The second set of values has scattering in proportion to the density of states, which in doped crystals missed measurements by more, nearly always falling short, and sometimes had the wrong sign.", "The highest power factor is sought among the dopings of 10¹⁷ to 10²¹ per cm³ that give the coefficient the carriers' own sign, and leave the Fermi level within 0.5 eV of the gap.", "Doping only moves the Fermi level in the static crystal's bands, which is crude at 10²¹ per cm³. Phonon drag and polarons are left out, and whether the crystal can be so doped or so heated isn't calculated.", "The remaining notes are on the crystal's structure and ground state.", "In our tests on compounds of Rh, Ir, Pd, Pt or Au with oxygen or a halogen, the gap in r²SCAN+rVV10 was typically 30 to 50% narrower than HSE06's, which may itself be too wide.", "With spin–orbit coupling a gap in r²SCAN+rVV10 is usually too narrow, so it needn't be nearer the real one than the gap without."], "structure": {"origin_choice": 2, "cell": {"a": 4.249, "c": 14.137}, "sites": [["Au", "4c", 0, 0, 0.5], ["I", "4e", 0.25, 0.25, 0.1528]], "relaxed_in": "r²SCAN+rVV10", "starting_structure": "a measured one from the Crystallography Open Database"}, "values": {"net_doping_per_cm3": [1e+18, 1e+19, 1e+20, 1e+21], "seebeck_coefficient_microvolt_per_K": {"300 K": [-560, -364, -187, -66], "600 K": [-674, -476, -284, -118], "900 K": [-731, -533, -337, -155]}, "seebeck_coefficient_with_scattering_by_density_of_states_microvolt_per_K": {"300 K": [-492, -295, -114, -35], "600 K": [-591, -394, -203, -65], "900 K": [-652, -459, -265, -102]}, "seebeck_coefficient_by_axis_microvolt_per_K": {"a": {"300 K": [-563, -368, -194, -70], "600 K": [-684, -486, -293, -124], "900 K": [-740, -543, -346, -163]}, "c": {"300 K": [-556, -360, -178, -61], "600 K": [-662, -465, -272, -109], "900 K": [-718, -520, -324, -143]}}, "conductivity_over_relaxation_time_1e18_per_ohm_m_s": {"300 K": [0.048, 0.48, 4.7, 39], "600 K": [0.042, 0.42, 4.1, 35], "900 K": [0.037, 0.37, 3.6, 32]}, "conductivity_over_relaxation_time_by_axis_1e18_per_ohm_m_s": {"a": {"300 K": [0.038, 0.38, 3.7, 35], "600 K": [0.036, 0.35, 3.5, 32], "900 K": [0.032, 0.32, 3.2, 29]}, "c": {"300 K": [0.068, 0.68, 6.6, 47], "600 K": [0.056, 0.56, 5.4, 43], "900 K": [0.046, 0.46, 4.5, 37]}}, "undoped_seebeck_coefficient_microvolt_per_K": {"900 K": 1}, "undoped_seebeck_coefficient_with_scattering_by_density_of_states_microvolt_per_K": {"900 K": 615}, "undoped_seebeck_coefficient_by_axis_microvolt_per_K": {"a": {"900 K": 202}, "c": {"900 K": -581}}, "undoped_conductivity_over_relaxation_time_1e18_per_ohm_m_s": {"900 K": 0.0015}, "undoped_conductivity_over_relaxation_time_by_axis_1e18_per_ohm_m_s": {"a": {"900 K": 0.0017}, "c": {"900 K": 0.0011}}, "undoped_carriers_of_each_sign_per_cm3": {"900 K": 1.9e+16}, "fermi_level_above_the_conduction_band_bottom_eV": {"300 K": [-0.1, -0.04, 0.04, 0.17], "600 K": [-0.27, -0.15, -0.02, 0.15], "900 K": [-0.46, -0.28, -0.1, 0.12]}, "conductivity_mass_in_electron_masses": {"300 K": [0.58, 0.59, 0.6, 0.72], "600 K": [0.67, 0.67, 0.68, 0.79], "900 K": [0.77, 0.77, 0.78, 0.88]}, "seebeck_mass_in_electron_masses": {"300 K": [1.7, 1.7, 1.8, 2.3], "600 K": [2.0, 2.0, 2.1, 2.2], "900 K": [2.1, 2.1, 2.1, 2.1]}, "highest_power_factor_over_relaxation_time_1e10_W_per_m_K2_s": {"300 K": 21, "600 K": 52, "900 K": 77}, "doping_at_that_power_factor_per_cm3": {"300 K": 4e+20, "600 K": 6e+20, "900 K": 9e+20}, "seebeck_coefficient_at_that_power_factor_microvolt_per_K": {"300 K": -106, "600 K": -150, "900 K": -166}, "gap_of_these_bands_eV": 1.4}, "ground_state": {"method": "r²SCAN+rVV10", "program": "dft", "energy_above_hull_meV_per_atom": 4, "magnetic_order": "none"}, "notes_on_the_results": {"notes": ["The bands have a gap of 1.40 eV, against a gap of 1.61 eV without spin–orbit coupling.", "The sums count the calculated bands' states within 1.2 eV of the band edges, with BoltzTraP2's limit on the Fermi function's argument (fd._FD_XMAX) set to 60. For the second set, our script finds the mean squared velocity at each energy in bins of 0.005 meV, on up to eight randomly shifted k-meshes.", "BoltzTraP2 interpolated the bands from 845 k-points that symmetry leaves distinct, and misses further points near the edges by about 4 meV. The crystal's lattice planes lie up to 14.1 Å apart, so each k-point near a band edge was put on a line of 16 across the zone, at right angles to those planes. As a check, the sums were repeated with lines of half as many, and with a Fourier series that is smoother from one line to the next, each time with other random shifts. That changes the given tables of Seebeck coefficients and conductivities by 2% or less, with a coefficient's size taken as at least 86 μV/K and at most 500.", "The undoped values hang on the gap, and the coefficient above all on the assumption that electrons and holes have the same relaxation time. At 900 K they hold only for a perfect crystal, since a real one's defects can outnumber so few carriers. At 300 and 600 K so few carriers cross the gap that they aren't given."]}, "run_times": {"this_property": ["r²SCAN single point, 2 runs (8 atoms): 6 s (32 k-points) and 11 s (144 k-points) on 4 vCPUs (AMD EPYC).", "r²SCAN single point with band energies, 3 runs (8 atoms, 32 k-points): from 8 s (bands at 7 k-points) to 12 s (bands at 42 k-points) on 4 vCPUs (AMD EPYC), summing to 30 s.", "r²SCAN+SOC single point with band energies, 3 runs (8 atoms, 32 k-points): from 12 s (bands at 26 k-points) to 43 s (bands at 181 k-points) on 16 vCPUs (AMD EPYC), summing to 81 s.", "r²SCAN+SOC single point with band energies (8 atoms, 32 k-points, bands at 9 k-points): 18 s on 4 vCPUs (AMD EPYC).", "r²SCAN+SOC single point with band energies, 3 runs (8 atoms, 32 k-points, bands at 189 k-points): 2.4 to 5.1 min each on 4 vCPUs (Intel Xeon), summing to 10 min.", "BoltzTraP2, band interpolation and Boltzmann transport, 3 runs (8 atoms, 10 bands): from 23 s to 35 s (both of those: 845 irreducible k-points) on 4 vCPUs, summing to 85 s.", "Together these used 71 vCPU-minutes."]}}